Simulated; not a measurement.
{"formula": "Sr2ZnSbP", "space_group": "P2_1/m", "property": "point defect", "of": {"defect": "Li on Zn's site"}, "method": {"name": "r²SCAN+rVV10 supercell at one k-point, searched from several starting structures in PBEsol, corrected for its size, and set against HSE06's band edges", "program": "VASP 6.6.1, with our DFT code for the band edges and the permittivity, and pydefect 0.10.1 for the correction", "known_error": "Twenty-four acceptors' levels were 0.26 eV from measured ones on average, and mostly too deep; formation energies were 0.5 eV off for Schottky and Frenkel pairs, nearly all in halides, and a like calculation of neutral oxygen vacancies was 0.8 eV off."}, "notes": ["Charges from +1 to −1 were calculated, in a supercell of 50 atoms whose images lie 11.1 Å apart. There, at one mean-value k-point, away from Γ, VASP relaxed ten defect structures with PBEsol, and then, with r²SCAN+rVV10, the best at each charge that the defect held. A relaxation stops, often at its first step in the second functional, once it is predicted to gain under 4 meV more in the first or 8 meV in the second, and that gain is counted. One that runs out of steps may have up to 50 meV left. The size correction (after Kumagai and Oba) uses a static permittivity of 12.8 to 18.1 by axis.", "Only the nearest neighbours are listed, so longer bonds may be left out.", "The remaining notes are on the crystal's structure and ground state.", "Without spin–orbit coupling, a narrow gap in r²SCAN+rVV10 of a compound of Sb, Te, Hg or Tl can be too wide as well as too narrow."], "caution": "Some of these results are doubtful; see the notes after them.", "values": {"host_band_gap_eV": 0.99, "stable_charges": [0, -1], "transition_levels": [{"charges": "0/-1", "above_valence_band_eV": 0.01, "below_conduction_band_eV": 0.98, "kind": "shallow acceptor"}], "formation_energy_with_fermi_level_at_valence_band_top_eV": {"0": 0.99, "-1": 1.0}, "formation_energy_with_fermi_level_in_mid_gap_eV": 0.51, "growth_for_these_energies": {"favours_the_defect": "most", "chemical_potentials_from_elements_at_0_K_eV": {"Li": -1.03, "Zn": -0.3}, "in_equilibrium_with": ["the phases into which the crystal would decompose, in its place", "solid Sr₂ZnP₂ from Alexandria", "solid Sr₂ZnSb₂ (structure by analogy)", "solid Sr₅Sb₄ (structure by analogy)", "solid LiSrSb from the Materials Project", "solid SrZn₂P₂ from the Materials Project"]}}, "structure": {"cell": {"a": 7.528, "b": 4.423, "c": 9.309, "beta": 106.76}, "sites": [["Sr", "2e", 0.1894, 0.25, 0.3951], ["Sr", "2e", 0.2263, 0.25, 0.9698], ["Zn", "2e", 0.5143, 0.25, 0.7379], ["Sb", "2e", 0.6901, 0.25, 0.3018], ["P", "2e", 0.8259, 0.25, 0.8234]], "relaxed_in": "r²SCAN+rVV10", "starting_structure": "a calculated one from the Alexandria database"}, "ground_state": {"method": "r²SCAN+rVV10", "program": "our DFT code", "energy_above_hull_meV_per_atom": 9, "magnetic_order": "none"}, "notes_on_the_results": {"notes": ["Aligned by the mean electrostatic potential, HSE06's valence-band top lies 0.22 eV below r²SCAN+rVV10's, and its conduction-band bottom 0.13 eV above r²SCAN+rVV10's, whose gap is 0.65 eV with the supercell's settings. These values leave out spin–orbit coupling, which narrows the ground state's gap by 0.03 eV. Unless it is said below, a deep level stays put while those edges move, so its depth changes by that edge's shift.", "The level (0/−1) is shallow: no deeper state of its hole was found by a search that began in PBEsol, and a hydrogen-like model with a calculated band mass of 0.23 free-electron masses binds it by roughly 0.013 eV.", "At a charge of −1, it has 1 P at 2.31 Å and 2 Sb at 2.72 Å, where Zn had 1 P at 2.25 Å and 2 Sb at 2.66 Å.", "These energies put the crystal 9 meV per atom above its competing phases of other formulas, which is within the functional's error, so it is taken as level with them, which narrows the chemical potentials' range or fixes them.", "With the Fermi level at the valence-band top, the formation energy is 2.27 eV at a charge of +1. By these runs that charge is never stable, and in a larger cell the defect may not keep it."]}, "run_times": {"this_property": ["Our DFT code, r²SCAN single point, 2 runs (10 atoms): 16 s (36 k-points) and 20 s (140 k-points) on 4 vCPUs (AMD EPYC).", "Our DFT code, r²SCAN single point with band energies (10 atoms, 72 k-points, bands at 134 k-points): 14 s on 16 vCPUs (AMD EPYC).", "Our DFT code, r²SCAN single point with band energies, 2 runs (10 atoms, 72 k-points): 12 s (bands at 16 k-points) and 14 s (bands at 15 k-points) on 4 vCPUs (AMD EPYC).", "Our DFT code, HSE06 single point with band energies (10 atoms, 48 k-points, bands at 1 k-point): 1.7 min on 16 vCPUs (Intel Xeon).", "Our DFT code, r²SCAN single point with band energies (10 atoms, 72 k-points, bands at 4 k-points): 16 s on 4 vCPUs (Intel Xeon).", "Our DFT code, r²SCAN DFPT Γ-point phonons, permittivity and Born charges with their ground state (10 atoms, 72 k-points, 216-point k-mesh for the density and further k-points of its own for the field's response): 2.6 min on 16 vCPUs (Intel Xeon).", "pydefect, finite-size charge corrections, 9 runs: 1 to 2 s each on 4 vCPUs (AMD EPYC), summing to 13 s.", "Its runs, timed or not, include those on the perfect crystal, and any on an element, but not those behind its hull of competing phases."]}}